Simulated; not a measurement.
{"series": "Guests in place of Ir at the Σ5 (310)[001] symmetric tilt boundary of IrAl (CsCl type)", "what_changes": "the guest", "about": "These values are gathered from the members' own records, and the series may have further members that aren't given here. A pair of members is compared in the methods that have both. The methods disagree on it if two put it in opposite orders, each by more than any stated margin, and it's otherwise too close to tell if one is within that margin. Signs are counted likewise. A percentage is null where the mean size is within the margin. Agreement between methods doesn't show that they're right.", "quantities": [{"quantity": "segregation energy, in eV: the guest's lowest form at the boundary less its lowest in the bulk, so negative where it's bound", "methods_and_checks": [{"for": ["Mg in place of Ir", "Al in place of Ir", "Si in place of Ir", "P in place of Ir", "Ti in place of Ir", "Ni in place of Ir", "Cu in place of Ir", "Zn in place of Ir", "Ru in place of Ir", "Sn in place of Ir", "Ta in place of Ir"], "about": "r²SCAN relaxations, from a learned potential's search, with the other methods as single points on those structures, scaled to their own lattices. They're at 0 K, with one guest in a small periodic cell. A guest is kept to its named sort of site, in the bulk too, though it may prefer another. In our tests on 6 cases in conducting compounds, twice the area moved the lowest segregation energy by 0.03 eV on average (3% of the mean size, and at most 0.05 eV), and the change in the work of separation by 0.02 eV on average (2% of the mean size, and at most 0.03 eV). Harder searches on other potentials found a form over 0.05 eV lower, in the bulk or at the boundary, in 1 of 20 random cases, and on the faces in 1 of 20. The wider cells were of NiAl, RuAl and TiN, the searches were in those, ZrN and TaN, and neither had a silicide or an antisite. Too few measurements could be compared to pass or fail our segregation energies in conducting compounds. Against the only one, a loosely measured free energy in NiAl, r²SCAN bound the guest too strongly, by 438% of the measured size."}, {"for": ["S in place of Ir", "Cl in place of Ir", "Zr in place of Ir", "Mo in place of Ir", "Ag in place of Ir", "W in place of Ir"], "about": "r²SCAN relaxations, from a learned potential's search, with the other methods as single points on those structures, scaled to their own lattices. They're at 0 K, with one guest in a small periodic cell. A guest is kept to its named sort of site, in the bulk too, though it may prefer another. In our tests on 6 cases in conducting compounds, twice the area moved the lowest segregation energy by 0.03 eV on average (3% of the mean size, and at most 0.05 eV), and the change in the work of separation by 0.02 eV on average (2% of the mean size, and at most 0.03 eV). Harder searches on other potentials found a form over 0.05 eV lower, in the bulk or at the boundary, in 1 of 20 random cases, and on the faces in 1 of 20. The wider cells were of NiAl, RuAl and TiN, the searches were in those, ZrN and TaN, and neither had a silicide or an antisite. The perfect crystal's energy, from which a segregation energy counts, is corrected to a cell of 432 sites, by r²SCAN's change there, in every method. Too few measurements could be compared to pass or fail our segregation energies in conducting compounds. Against the only one, a loosely measured free energy in NiAl, r²SCAN bound the guest too strongly, by 438% of the measured size."}, {"for": ["Mn in place of Ir", "Co in place of Ir"], "about": "r²SCAN relaxations, from a learned potential's search, with the other methods as single points on those structures, scaled to their own lattices. They're at 0 K, with one guest in a small periodic cell. A guest is kept to its named sort of site, in the bulk too, though it may prefer another. In our tests on 6 cases in conducting compounds, twice the area moved the lowest segregation energy by 0.03 eV on average (3% of the mean size, and at most 0.05 eV), and the change in the work of separation by 0.02 eV on average (2% of the mean size, and at most 0.03 eV). Harder searches on other potentials found a form over 0.05 eV lower, in the bulk or at the boundary, in 1 of 20 random cases, and on the faces in 1 of 20. The wider cells were of NiAl, RuAl and TiN, the searches were in those, ZrN and TaN, and neither had a silicide or an antisite. Too few measurements could be compared to pass or fail our segregation energies in conducting compounds. Against the only one, a loosely measured free energy in NiAl, r²SCAN bound the guest too strongly, by 438% of the measured size."}], "members": [{"member": "Mg in place of Ir", "r²SCAN": -1.05, "PBEsol": -1.08, "RPBE": -1.06}, {"member": "Al in place of Ir", "r²SCAN": -1.67, "PBEsol": -1.66, "RPBE": -1.59}, {"member": "Si in place of Ir", "r²SCAN": -2.59, "PBEsol": -2.23, "RPBE": -2.23}, {"member": "P in place of Ir", "r²SCAN": -2.31, "PBEsol": -1.93, "RPBE": -1.91}, {"member": "S in place of Ir", "r²SCAN": -1.89, "PBEsol": -1.69, "RPBE": -1.55}, {"member": "Cl in place of Ir", "r²SCAN": -2.03, "PBEsol": -1.76, "RPBE": -1.72}, {"member": "Ti in place of Ir", "r²SCAN": -1.32, "PBEsol": -1.42, "RPBE": -1.33}, {"member": "Mn in place of Ir", "r²SCAN": -0.17, "PBEsol": 0.53, "RPBE": 0.19}, {"member": "Co in place of Ir", "r²SCAN": 0.34, "PBEsol": 0.2, "RPBE": 0.23}, {"member": "Ni in place of Ir", "r²SCAN": -0.24, "PBEsol": -0.27, "RPBE": -0.26}, {"member": "Cu in place of Ir", "r²SCAN": -0.44, "PBEsol": -0.46, "RPBE": -0.45}, {"member": "Zn in place of Ir", "r²SCAN": -1.08, "PBEsol": -1.07, "RPBE": -1.05}, {"member": "Zr in place of Ir", "r²SCAN": -2.83, "PBEsol": -2.71, "RPBE": -2.56}, {"member": "Mo in place of Ir", "r²SCAN": -0.03, "PBEsol": 0.01, "RPBE": 0.03}, {"member": "Ru in place of Ir", "r²SCAN": 0.3, "PBEsol": 0.29, "RPBE": 0.28}, {"member": "Ag in place of Ir", "r²SCAN": -0.88, "PBEsol": -0.83, "RPBE": -0.81}, {"member": "Sn in place of Ir", "r²SCAN": -2.91, "PBEsol": -2.74, "RPBE": -2.62}, {"member": "Ta in place of Ir", "r²SCAN": -2.05, "PBEsol": -1.96, "RPBE": -1.88}, {"member": "W in place of Ir", "r²SCAN": -0.42, "PBEsol": -0.35, "RPBE": -0.33}], "agreement": {"margin": 0.05, "PBEsol against r²SCAN": {"on_each_member's_sign": {"agree": 17, "disagree": 1, "too_close_to_tell": 1}, "on_each_pair's_order": {"agree": 161, "disagree": 3, "too_close_to_tell": 7}, "mean_difference": 0.113, "mean_absolute_difference_as_percent_of_the_mean_size": 11.4, "mean_absolute_difference_in_changes_between_members_as_percent_of_their_mean_size": 17.1}, "RPBE against r²SCAN": {"on_each_member's_sign": {"agree": 17, "disagree": 1, "too_close_to_tell": 1}, "on_each_pair's_order": {"agree": 163, "disagree": 1, "too_close_to_tell": 7}, "mean_difference": 0.139, "mean_absolute_difference_as_percent_of_the_mean_size": 12.3, "mean_absolute_difference_in_changes_between_members_as_percent_of_their_mean_size": 15.1}}}, {"quantity": "change in the ideal work of separation, in eV for each guest, when the boundary is parted into two free faces, with the guest in its lowest form on or just under either face", "methods_and_checks": [{"for": ["Mg in place of Ir", "Al in place of Ir", "Si in place of Ir", "P in place of Ir", "S in place of Ir", "Cl in place of Ir", "Ti in place of Ir", "Ni in place of Ir", "Cu in place of Ir", "Zn in place of Ir", "Zr in place of Ir", "Mo in place of Ir", "Ru in place of Ir", "Ag in place of Ir", "Sn in place of Ir", "Ta in place of Ir", "W in place of Ir"], "about": "r²SCAN relaxations, from a learned potential's search, with the other methods as single points on those structures, scaled to their own lattices. They're at 0 K, with one guest in a small periodic cell. A guest is kept to its named sort of site, in the bulk too, though it may prefer another. In our tests on 6 cases in conducting compounds, twice the area moved the lowest segregation energy by 0.03 eV on average (3% of the mean size, and at most 0.05 eV), and the change in the work of separation by 0.02 eV on average (2% of the mean size, and at most 0.03 eV). Harder searches on other potentials found a form over 0.05 eV lower, in the bulk or at the boundary, in 1 of 20 random cases, and on the faces in 1 of 20. The wider cells were of NiAl, RuAl and TiN, the searches were in those, ZrN and TaN, and neither had a silicide or an antisite. Too few measurements could be compared to pass or fail our changes to cohesion in conducting compounds. r²SCAN had the right sign for 0 of 2 guests that mechanical tests find to strengthen NiAl's boundaries, or for 2 of 2 with the guest left where the cut finds it. No other compound was checked."}, {"for": ["Mn in place of Ir", "Co in place of Ir"], "about": "r²SCAN relaxations, from a learned potential's search, with the other methods as single points on those structures, scaled to their own lattices. They're at 0 K, with one guest in a small periodic cell. A guest is kept to its named sort of site, in the bulk too, though it may prefer another. In our tests on 6 cases in conducting compounds, twice the area moved the lowest segregation energy by 0.03 eV on average (3% of the mean size, and at most 0.05 eV), and the change in the work of separation by 0.02 eV on average (2% of the mean size, and at most 0.03 eV). Harder searches on other potentials found a form over 0.05 eV lower, in the bulk or at the boundary, in 1 of 20 random cases, and on the faces in 1 of 20. The wider cells were of NiAl, RuAl and TiN, the searches were in those, ZrN and TaN, and neither had a silicide or an antisite. Too few measurements could be compared to pass or fail our changes to cohesion in conducting compounds. r²SCAN had the right sign for 0 of 2 guests that mechanical tests find to strengthen NiAl's boundaries, or for 2 of 2 with the guest left where the cut finds it. No other compound was checked."}], "members": [{"member": "Mg in place of Ir", "r²SCAN": -1.73, "PBEsol": -1.71, "RPBE": -1.41}, {"member": "Al in place of Ir", "r²SCAN": -1.51, "PBEsol": -1.46, "RPBE": -1.21}, {"member": "Si in place of Ir", "r²SCAN": -1.2, "PBEsol": -1.21, "RPBE": -1.0}, {"member": "P in place of Ir", "r²SCAN": -1.8, "PBEsol": -1.73, "RPBE": -1.63}, {"member": "S in place of Ir", "note": "A form on the faces that relaxed about 0.4 eV lower isn't counted, since in it the guest and another defect lie apart.", "r²SCAN": -2.11, "PBEsol": -1.76, "RPBE": -2.03}, {"member": "Cl in place of Ir", "r²SCAN": -3.82, "PBEsol": -3.43, "RPBE": -3.79}, {"member": "Ti in place of Ir", "r²SCAN": -0.73, "PBEsol": -0.79, "RPBE": -0.59}, {"member": "Mn in place of Ir", "r²SCAN": -0.88, "PBEsol": -0.49, "RPBE": -0.52}, {"member": "Co in place of Ir", "r²SCAN": 0.13, "PBEsol": 0.12, "RPBE": 0.14}, {"member": "Ni in place of Ir", "r²SCAN": -0.05, "PBEsol": -0.06, "RPBE": -0.04}, {"member": "Cu in place of Ir", "r²SCAN": -0.2, "PBEsol": -0.21, "RPBE": -0.21}, {"member": "Zn in place of Ir", "r²SCAN": -1.07, "PBEsol": -1.04, "RPBE": -0.96}, {"member": "Zr in place of Ir", "r²SCAN": -0.97, "PBEsol": -0.91, "RPBE": -0.71}, {"member": "Mo in place of Ir", "r²SCAN": 0.61, "PBEsol": 0.56, "RPBE": 0.57}, {"member": "Ru in place of Ir", "r²SCAN": 0.48, "PBEsol": 0.45, "RPBE": 0.41}, {"member": "Ag in place of Ir", "r²SCAN": -0.96, "PBEsol": -0.89, "RPBE": -0.96}, {"member": "Sn in place of Ir", "r²SCAN": -2.7, "PBEsol": -2.56, "RPBE": -2.45}, {"member": "Ta in place of Ir", "r²SCAN": 0.2, "PBEsol": 0.16, "RPBE": 0.21}, {"member": "W in place of Ir", "r²SCAN": 0.6, "PBEsol": 0.53, "RPBE": 0.55}], "agreement": {"margin": 0.05, "PBEsol against r²SCAN": {"on_each_member's_sign": {"agree": 18, "disagree": 0, "too_close_to_tell": 1}, "on_each_pair's_order": {"agree": 164, "disagree": 1, "too_close_to_tell": 6}, "mean_difference": 0.0674, "mean_absolute_difference_as_percent_of_the_mean_size": 8.6, "mean_absolute_difference_in_changes_between_members_as_percent_of_their_mean_size": 11.1}, "RPBE against r²SCAN": {"on_each_member's_sign": {"agree": 18, "disagree": 0, "too_close_to_tell": 1}, "on_each_pair's_order": {"agree": 165, "disagree": 1, "too_close_to_tell": 5}, "mean_difference": 0.109, "mean_absolute_difference_as_percent_of_the_mean_size": 11.1, "mean_absolute_difference_in_changes_between_members_as_percent_of_their_mean_size": 11.8}}}]}